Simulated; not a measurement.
{"material": "amorphous Sb₁₉As₉Se₇₂", "nominal_atomic_percent": {"As": 9.0, "Sb": 19.0, "Se": 72.0}, "how_its_cells_were_made": "A learned potential (a NEP) cooled 6 melts of about 100 atoms (starting temperature 1200 K) at 0.7 K/ps, under 0.3 GPa, and another, PET-MAD, annealed them. VASP, in r²SCAN+rVV10 without spin, then relaxed each glass's atoms and volume at 0 K. The melts were cooled under a load, which was chosen to bring six trial glasses near their measured densities. So fast a quench leaves more disorder than a real glass has, and the composition may really crystallise or unmix.", "cell": "Number 4 of 6. One cell's values scatter about the glass's.", "atoms_in_the_cell": {"As": 9, "Sb": 19, "Se": 72}, "structure": {"method": "A learned potential's quench, last relaxed in r²SCAN+rVV10 by our DFT code.", "cubic_cell_side_angstrom": 14.437, "positions_angstrom": {"As": [[14.38, 9.93, 9.19], [8.98, 5.24, 2.67], [7.79, 8.8, 2.06], [2.57, 11.34, 10.86], [7.28, 3.27, 14.28], [12.49, 12.22, 11.57], [1.67, 3.77, 7.03], [7.01, 12.75, 7.02], [2.66, 6.45, 1.63]], "Sb": [[3.15, 0.35, 11.83], [2.68, 3.79, 13.54], [4.34, 10.61, 4.36], [1.47, 13.39, 4.11], [3.74, 4.67, 9.94], [7.21, 6.65, 9.62], [4.04, 8.69, 9.03], [13.55, 1.56, 2.54], [6.41, 14.31, 2.16], [11.59, 0.97, 11.13], [12.31, 3.22, 7.36], [3.8, 11.78, 0.45], [12.24, 12.77, 2.22], [7.65, 11.96, 10.32], [5.21, 5.71, 6.1], [12.91, 5.47, 0.3], [9.75, 1.66, 2.01], [0.06, 3.43, 10.6], [10.86, 5.55, 10.83]], "Se": [[2.74, 9.66, 6.57], [6.06, 8.02, 7.49], [4.22, 5.78, 0.0], [4.92, 6.94, 11.02], [10.23, 12.84, 11.86], [1.67, 8.42, 0.62], [3.56, 2.07, 0.99], [9.74, 7.57, 2.74], [10.1, 7.51, 8.96], [9.05, 12.79, 8.34], [6.38, 7.2, 3.27], [8.26, 5.54, 14.26], [1.12, 12.04, 9.03], [9.67, 12.07, 2.31], [10.87, 11.07, 6.24], [6.61, 14.35, 11.13], [9.81, 3.82, 9.11], [1.28, 9.33, 11.16], [11.05, 4.05, 2.72], [1.7, 12.66, 12.68], [5.76, 4.21, 8.12], [14.08, 5.73, 3.81], [8.69, 13.63, 0.82], [5.84, 11.6, 2.26], [12.9, 1.13, 8.85], [3.54, 9.35, 13.92], [8.57, 5.16, 5.15], [4.68, 0.53, 14.07], [7.49, 10.97, 5.35], [1.16, 1.66, 12.77], [0.84, 14.19, 1.76], [7.69, 10.78, 13.77], [4.23, 0.41, 8.3], [2.22, 6.86, 8.25], [9.05, 9.63, 6.46], [6.9, 1.76, 5.58], [2.55, 2.09, 8.73], [8.35, 5.11, 11.89], [8.65, 8.72, 10.39], [2.74, 7.36, 5.96], [12.18, 10.4, 10.03], [11.18, 7.91, 12.98], [6.35, 1.04, 9.1], [5.64, 11.59, 12.92], [13.55, 7.28, 2.12], [13.41, 7.21, 12.81], [2.05, 11.06, 3.08], [4.18, 7.95, 2.94], [7.49, 8.43, 14.1], [13.95, 9.46, 5.16], [0.05, 2.52, 5.84], [11.16, 9.87, 14.39], [9.28, 1.89, 10.33], [0.61, 4.05, 0.87], [8.95, 2.96, 5.74], [5.59, 11.62, 8.64], [11.9, 10.27, 4.26], [13.03, 11.05, 13.68], [13.24, 7.84, 6.67], [7.77, 14.33, 4.44], [12.35, 14.42, 4.27], [7.17, 2.81, 2.19], [4.67, 3.09, 11.82], [12.3, 6.15, 5.26], [4.17, 12.83, 5.79], [12.43, 3.41, 12.19], [1.41, 5.43, 11.75], [3.16, 4.13, 5.23], [13.3, 5.17, 8.83], [9.4, 2.18, 13.91], [3.85, 0.06, 4.16], [12.03, 0.53, 0.63]]}}, "density": {"method": "The volume that VASP's r²SCAN+rVV10 gave after the learned potential's quench.", "known_error": "It was about 4% under the measured density in 32 chalcogenide glasses and films.", "g_per_cm3": 4.79}, "thermal_conductivity": {"method": "Calculated by the harmonic theory of Allen and Feldman, in r²SCAN+rVV10 without spin, by our plane-wave PAW DFT code. That relaxed the cell's atoms again at its volume, to 0.003 eV/Å, and found its force constants by perturbation theory, at 300 eV and Γ. They were interpolated to 4×4×4 wavevectors. The long-ranged forces of the Born charges are left out in this cell, where the filled and empty levels at that k-point, which may be a defect's, lie within 0.5 eV, and the levels there are smeared by 0.05 eV. A mode's diffusivity sums its couplings to the others by the heat flux, and we gave that sum's delta function a Gaussian's standard deviation of 0.36 meV, which is four spacings of the lower half of the modes. The modes have Bose–Einstein statistics, and the structure is frozen at every temperature. Anharmonicity, the long free paths of sound waves, any electrons' heat and a film's interfaces are left out.", "known_error": "It usually reads low, and it failed its check on changes. For about 35 chalcogenide glasses and films at room temperature, it gave a median of about 0.75 of the measured value, and 0.6 to 1.15 for eight in ten. Most bulk selenides read about 0.7, as did Ge₂Sb₂Te₅, the best-measured film, while one laboratory's films and two Te-rich glasses mostly read high. It followed the changes among bulk Ge–Ga–Se glasses, but among like tellurides it did worse than assuming none. Other temperatures are unchecked, and many such glasses soften or crystallise below 600 K.", "at_300_k_w_per_m_k": 0.146, "along_x_y_and_z_at_300_k_w_per_m_k": [0.149, 0.166, 0.123], "by_temperature_w_per_m_k": {"100 K": 0.134, "150 K": 0.141, "200 K": 0.144, "250 K": 0.145, "300 K": 0.146, "400 K": 0.147, "500 K": 0.147, "600 K": 0.147}}, "run_times": ["r²SCAN+rVV10 relaxation, perturbation theory and Allen–Feldman sums in our DFT code (100 atoms): 1,012 s on 16 vCPUs (AMD EPYC)."]}